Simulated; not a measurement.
{"material": "amorphous Zn₅₈Sn₄₂ oxide", "family": "amorphous oxide semiconductors", "design": {"base": "Sn", "second": "Zn", "second_percent": 58, "third": null, "third_percent": 0, "fourth": null, "fourth_percent": 0}, "nominal_atomic_percent": {"O": 58.68, "Sn": 17.36, "Zn": 23.97}, "method": "One cell of this glass, which learned potentials quenched from the melt and DFT then relaxed. One cell's values scatter about the glass's. Springs kept the hot anions from pairing. So fast a quench leaves more disorder than a real glass has, and the composition may really crystallise or unmix. VASP then calculated the cells in r²SCAN+rVV10 at one k-point, without spin. A cell counts as relaxed if no force is over 0.15 eV/Å. A learned potential proposes how the ions follow a strain or a field, and directions in which it slides are pinned. That can leave one cell's modulus a fifth too high. The moduli are Voigt's averages, an upper bound. Neighbours are counted within 1.32 times the cation's usual distance to its three nearest anions, and their means are over the cations. The mean bond length averages each kind of bond's median. The formation energy is from the elements' crystals and molecules, whose runs had their own cutoff and k-meshes, with no correction. The electrons' responses are plain r²SCAN's. ε∞ is from our DFT code, by perturbation theory on a 3×3×3 mesh, with the cells as VASP had relaxed them. The ions' part of κ is VASP's, with Born charges from a finite field at one k-point. The spectrum is VASP's, of independent electrons on a 3×3×3 mesh, with the empty bands raised by HSE06's shift. Tauc's line is fitted where α is 30,000 to 200,000 per cm, and no gap is given where it ends well below the cells' lowest transitions. The index is at 633 nm, from our DFT code's ε∞, with that spectrum's dispersion.", "check_against_measurements": {"summary": "Against measurements on dense films and bulk glasses of oxides and oxynitrides, this method's mean error, and its root-mean-square error in a change, were: density 1% low and 5% (45 cases); Young's modulus 18% low and 21% (29 cases); index 1% high and 3% (34 cases); dielectric constant κ 3% low and 37% (76 cases); Tauc gap 13% low and 23% (31 cases, and 1 with no value). Over amorphous materials of all sorts, they were 1% high and 2% for 50 bond lengths, and 1% high and 13% for 53 coordination numbers. No formation energy or thermal conductivity was compared. Those cases had ε∞ from VASP's finite field at one k-point, so the index and κ with our DFT code's ε∞ haven't been compared with measurements.", "properties": {"density": {"bar": "met", "least_change_taken_as_resolved": "12%"}, "Young's modulus": {"bar": "missed, with an error in a change of 21% (23% among films), against a bar of 11% and 64% for predicting no change", "least_change_taken_as_resolved": "26%"}, "refractive index": {"bar": "missed, with an error in a change of 4.1% among films, against a bar of 3.5% and 19% for predicting no change", "least_change_taken_as_resolved": "7%"}, "dielectric constant κ": {"bar": "missed, with an error in a change of 37% (45% among films), against a bar of 15% and 90% for predicting no change", "least_change_taken_as_resolved": "57%"}, "mean bond length": {"bar": "missed, with an error in a change of 2.7% among films, against a bar of 2% and 22% for predicting no change", "least_change_taken_as_resolved": "4%"}, "mean coordination number": {"bar": "missed, with an error in a change of 13% (15% among films), against a bar of 10% and 69% for predicting no change", "least_change_taken_as_resolved": "17%"}}}, "atoms_in_the_cell": {"O": 58, "Sn": 17, "Zn": 24}, "density_g_per_cm3": 6.147, "youngs_modulus_gpa": 116.837, "mean_coordination": 4.902, "mean_bond_length_angstrom": 2.025, "formation_energy_ev_per_atom": -1.675, "static_dielectric_constant": 13.694, "refractive_index": 2.139, "bulk_modulus_gpa": 106.566, "shear_modulus_gpa": 44.348, "electronic_dielectric_constant": 4.303, "hse06_gap_between_levels_at_gamma_ev": 2.116, "failures": [], "structure_from_the_learned_potential": {"cubic_cell_side_angstrom": 10.672, "positions_angstrom": {"O": [[8.6, 8.865, 4.458], [0.685, 10.067, 2.835], [6.261, 9.418, 2.816], [8.986, 8.283, 7.521], [9.012, 7.13, 10.102], [5.613, 0.905, 4.545], [7.934, 6.543, 1.95], [2.911, 5.388, 10.156], [0.616, 0.956, 5.275], [7.625, 4.982, 8.889], [9.873, 1.279, 0.116], [4.149, 5.568, 7.628], [5.874, 3.598, 3.43], [0.562, 8.879, 5.814], [2.932, 0.437, 6.826], [2.012, 2.927, 8.303], [3.76, 8.39, 6.385], [4.166, 3.056, 6.193], [3.573, 8.046, 9.42], [7.965, 3.701, 0.934], [0.992, 7.705, 0.673], [6.661, 6.504, 4.711], [7.642, 2.031, 8.368], [6.09, 6.667, 10.029], [2.762, 4.646, 2.048], [6.86, 1.197, 0.278], [10.437, 5.338, 0.989], [10.598, 6.999, 3.253], [8.178, 0.767, 2.69], [4.395, 2.053, 1.353], [1.086, 8.901, 8.297], [10.532, 0.868, 8.017], [6.484, 7.401, 7.564], [0.947, 3.887, 4.369], [9.079, 4.214, 3.868], [0.596, 5.98, 8.492], [3.382, 9.888, 4.223], [10.469, 2.206, 2.722], [6.268, 9.201, 10.426], [5.469, 0.887, 7.203], [1.837, 2.723, 0.419], [9.297, 6.352, 5.988], [6.898, 3.98, 6.207], [5.364, 4.622, 1.001], [9.907, 3.606, 6.367], [9.872, 3.44, 9.215], [2.777, 2.133, 3.676], [9.087, 9.272, 1.296], [3.844, 5.403, 4.628], [3.513, 9.374, 0.999], [7.624, 10.07, 8.52], [1.65, 0.22, 10.319], [4.758, 3.263, 9.251], [6.425, 9.388, 5.703], [4.781, 7.217, 2.193], [4.198, 0.622, 9.382], [8.392, 1.206, 5.509], [1.308, 6.307, 5.849]], "Sn": [[1.058, 10.457, 6.887], [8.422, 3.754, 7.615], [1.918, 8.948, 10.132], [0.119, 7.388, 7.194], [9.973, 0.365, 1.841], [10.021, 2.419, 4.772], [10.521, 5.527, 4.649], [4.809, 7.874, 0.295], [4.537, 10.164, 5.851], [3.672, 3.741, 0.322], [6.181, 0.574, 9.184], [9.707, 7.315, 1.37], [7.375, 10.489, 4.256], [0.67, 1.997, 9.572], [7.701, 7.721, 5.951], [7.582, 8.089, 9.109], [3.769, 2.044, 7.901]], "Zn": [[3.397, 0.663, 0.499], [5.103, 4.922, 6.056], [6.697, 7.499, 3.019], [2.307, 5.043, 8.349], [2.786, 3.686, 4.955], [1.69, 5.853, 0.909], [4.268, 9.097, 2.815], [4.626, 2.07, 3.338], [8.364, 2.391, 10.258], [9.525, 3.907, 1.965], [4.532, 7.455, 7.833], [9.907, 5.345, 9.719], [6.139, 2.25, 5.866], [8.686, 0.571, 7.419], [1.929, 0.438, 3.888], [7.15, 5.438, 0.529], [5.639, 5.01, 8.876], [3.046, 6.963, 5.385], [6.32, 2.856, 1.535], [7.243, 4.672, 4.28], [1.612, 3.083, 2.417], [10.514, 8.797, 4.043], [7.223, 10.161, 1.247], [4.557, 5.207, 2.792]]}}, "structure_relaxed_by_dft": {"cubic_cell_side_angstrom": 10.684, "positions_angstrom": {"O": [[8.614, 8.873, 4.473], [0.694, 10.082, 2.829], [6.267, 9.43, 2.822], [8.999, 8.289, 7.539], [9.028, 7.143, 10.116], [5.619, 0.898, 4.544], [7.937, 6.557, 1.956], [2.927, 5.404, 10.165], [0.607, 0.953, 5.28], [7.637, 5.004, 8.887], [9.885, 1.27, 0.109], [4.155, 5.582, 7.627], [5.888, 3.581, 3.433], [0.549, 8.891, 5.828], [2.936, 0.438, 6.833], [2.018, 2.923, 8.316], [3.762, 8.407, 6.398], [4.165, 3.066, 6.204], [3.573, 8.05, 9.434], [7.985, 3.707, 0.935], [0.991, 7.718, 0.677], [6.671, 6.508, 4.724], [7.652, 2.034, 8.387], [6.099, 6.668, 10.042], [2.762, 4.657, 2.05], [6.869, 1.197, 0.285], [10.449, 5.349, 0.991], [10.595, 7.004, 3.26], [8.194, 0.763, 2.699], [4.392, 2.057, 1.355], [1.102, 8.908, 8.307], [10.545, 0.857, 8.035], [6.494, 7.413, 7.579], [0.945, 3.893, 4.384], [9.085, 4.216, 3.873], [0.6, 5.984, 8.502], [3.386, 9.909, 4.232], [10.478, 2.205, 2.722], [6.267, 9.202, 10.439], [5.479, 0.896, 7.201], [1.826, 2.749, 0.415], [9.302, 6.351, 6.003], [6.908, 3.98, 6.206], [5.371, 4.619, 1.009], [9.913, 3.601, 6.373], [9.886, 3.439, 9.22], [2.774, 2.144, 3.68], [9.101, 9.281, 1.296], [3.858, 5.412, 4.635], [3.516, 9.382, 0.998], [7.628, 10.081, 8.529], [1.662, 0.231, 10.324], [4.763, 3.268, 9.262], [6.429, 9.389, 5.708], [4.781, 7.224, 2.202], [4.213, 0.617, 9.387], [8.406, 1.197, 5.51], [1.304, 6.325, 5.853]], "Sn": [[1.062, 10.469, 6.894], [8.426, 3.759, 7.622], [1.922, 8.964, 10.147], [0.12, 7.397, 7.209], [9.986, 0.365, 1.837], [10.029, 2.42, 4.774], [10.529, 5.534, 4.659], [4.813, 7.873, 0.296], [4.546, 10.176, 5.86], [3.673, 3.749, 0.325], [6.198, 0.593, 9.189], [9.716, 7.321, 1.374], [7.384, 10.496, 4.263], [0.672, 1.999, 9.583], [7.71, 7.732, 5.964], [7.594, 8.099, 9.127], [3.777, 2.046, 7.907]], "Zn": [[3.419, 0.655, 0.501], [5.121, 4.935, 6.062], [6.694, 7.508, 3.031], [2.32, 5.053, 8.355], [2.791, 3.699, 4.958], [1.691, 5.867, 0.907], [4.262, 9.104, 2.821], [4.622, 2.055, 3.337], [8.382, 2.399, 10.27], [9.543, 3.915, 1.97], [4.541, 7.473, 7.846], [9.914, 5.347, 9.729], [6.127, 2.268, 5.841], [8.701, 0.567, 7.424], [1.931, 0.447, 3.89], [7.155, 5.44, 0.54], [5.641, 5.023, 8.889], [3.059, 6.963, 5.405], [6.336, 2.849, 1.532], [7.249, 4.674, 4.271], [1.61, 3.092, 2.417], [10.54, 8.813, 4.046], [7.23, 10.166, 1.247], [4.556, 5.221, 2.797]]}}, "run_times": ["r²SCAN response to a field in our DFT code, 4 runs (99 to 102 atoms): 29 to 34 s each on one H100."]}